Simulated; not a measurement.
{"formula": "La3Ni2PtSn3", "space_group": "P-62m", "property": "orbital make-up of the electronic states", "method": {"name": "r²SCAN, with Löwdin's projections of the states", "program": "our DFT code", "known_error": "In our tests on 61 crystals, our DFT code and VASP agreed within 0.05 eV on a centre and 1 point on a share nine times in ten, but another choice of orbitals often changes a share by 10 to 60% of itself, and typically moves a centre by 0.1 eV, or by 0.3 for an early metal's d and 0.7 for a metal's p."}, "notes": ["Our DFT code projects the states on free atoms' orbitals, made orthogonal by Löwdin's method, and our own script averages over energy, so counts and shares are approximate.", "A shell's centre is the mean energy of the middle 80% of its filled states, over all its element's atoms, and its marks are the means around their 10% and 90% points. Its count includes its share of the bonds, so a formally empty shell has one too.", "Energies are from the Fermi level, and states are counted down to −12 eV, or −17 for La 5d, Sn 5s and Sn 5p. A shell may have gaps between its marks, so its centre is a mean and needn't be a level. Weight in a distant band can pull a mark far out, and the centre too.", "Densities of states are of both spins, and are converged to about 5%, except beside narrow peaks and in dips. Those at the Fermi level are averaged over about 0.1 eV, so beside a steep edge they take in its tail.", "The rest of the states lies in shells that aren't named, such as most elements' outer s, or in no orbital, as between the atoms. Most metals' empty p shells aren't projected on, so their neighbours' counts and shares take in part of that weight.", "The d shell of La is wide enough to take in part of the neighbours' states, so its weight in the filled states and at the Fermi level can be too high.", "The f shell of La is empty in the free atom, so its count is mixed in from other states, and its weight in the filled states and at the Fermi level depends much on the projection.", "These states are calculated without spin–orbit coupling, which would split Pt 5d and Sn 5p."], "values": {"filled_shells": {"La 5d": {"electrons_per_atom": 2.3, "centre_eV": -2.48, "lower_mark_eV": -6.2, "upper_mark_eV": -0.6}, "La 4f": {"electrons_per_atom": 0.2, "centre_eV": -1.74, "lower_mark_eV": -4.1, "upper_mark_eV": -0.5}, "Ni 3d": {"electrons_per_atom": 8.9, "centre_eV": -1.83, "lower_mark_eV": -2.4, "upper_mark_eV": -1.1}, "Pt 5d": {"electrons_per_atom": 8.9, "centre_eV": -3.93, "lower_mark_eV": -5.2, "upper_mark_eV": -2.5}, "Sn 5s": {"electrons_per_atom": 1.3, "centre_eV": -7.81, "lower_mark_eV": -9.6, "upper_mark_eV": -4.1}, "Sn 5p": {"electrons_per_atom": 2.7, "centre_eV": -2.86, "lower_mark_eV": -5.4, "upper_mark_eV": -0.8}}, "states_at_the_fermi_level_per_eV_per_atom": 0.26, "mean_states_per_eV_per_atom_in_ranges_from_the_fermi_level": {"−1.5 to 0 eV": 0.7, "−0.3 to 0 eV": 0.23, "0 to 0.3 eV": 0.44, "0 to 1.5 eV": 0.66}, "shares_at_the_fermi_level_percent": {"La 5d": 42, "Ni 3d": 18, "Sn 5p": 16, "Pt 5d": 4, "La 4f": 4, "Sn 5s": 2, "the rest": 15}, "states_at_the_fermi_level_per_eV_per_atom_of_its_element": {"La 5d": 0.32, "La 4f": 0.027, "Ni 3d": 0.2, "Pt 5d": 0.087, "Sn 5s": 0.017, "Sn 5p": 0.12}}, "structure": {"cell": {"a": 7.514, "c": 4.196}, "sites": [["La", "3f", 0.4173, 0, 0], ["Ni", "2d", "1/3", "2/3", 0.5], ["Pt", "1a", 0, 0, 0], ["Sn", "3g", 0.7462, 0, 0.5]], "relaxed_in": "r²SCAN", "starting_structure": "a calculated one from the Open Quantum Materials Database"}, "ground_state": {"method": "r²SCAN", "program": "our DFT code", "energy_above_hull_meV_per_atom": 55, "magnetic_order": "none"}, "notes_on_the_results": {"notes": ["Within 1.5 eV of the Fermi level the density of states, per eV and atom and averaged over about 0.1 eV, is highest (1.27) at −1.40 eV. It stays above half of that from −2.58 to −0.68 eV, which reaches beyond those 1.5 eV. Within 1.5 eV of the Fermi level it is lowest (0.23) at −0.15 eV."]}, "run_times": {"this_property": ["Our DFT code, r²SCAN single point with density of states (9 atoms, 324 k-points, 1,600-point k-mesh for the density of states): 33 s on 16 vCPUs (AMD EPYC)."]}}